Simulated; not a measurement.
{"formula": "MgSe0.378S0.622", "space_group": "F-43m", "property": "random alloy", "of": {"alloy": "MgSe1-xSx", "x": 0.622}, "method": {"name": "r²SCAN+rVV10 on a special quasirandom cell of 90 atoms, at 0 K and without the entropy of mixing; the gap is HSE06's without spin–orbit coupling, self-consistent on one k-point, plus what a dense mesh adds in the end members, and with degenerate band edges averaged", "program": "The DFT code, and icet 4.0 for the arrangement", "known_error": "In our tests on 14 alloys of tetrahedral semiconductors, the gap (with spin–orbit coupling, where that was calculated) was on average 0.2 eV narrower than the measured one (mostly at low temperature); outside the nitrides the bowing was on average 0.1 eV off, and usually too small; and six alloys' interaction parameters lay on average 0.03 eV from those fitted to phase diagrams, usually above."}, "notes": ["The distances are means over each shared site's 4 nearest atoms.", "The formation energy is relative to hcp Mg, trigonal Se and orthorhombic S₈."], "structure": {"cell": {"a": 5.751}, "sites": [["Mg", "4a", 0, 0, 0], [{"Se": 0.378, "S": 0.622}, "4c", 0.25, 0.25, 0.25]], "relaxed_in": "r²SCAN+rVV10", "starting_structure": "one between the relaxed MgSe and MgS, both begun in the structure of MgSe, which is a calculated one from the Open Quantum Materials Database"}, "values": {"band_gap_eV": 4.03, "band_gap_with_spin_orbit_eV": 3.95, "gap_type": "direct", "valence_top_at": "Γ", "conduction_bottom_at": "Γ", "bowing_at_this_x_eV": 0.86, "bowing_with_spin_orbit_eV": 0.95, "end_members_gaps_in_this_structure_eV": {"MgSe": 3.67, "MgS": 4.57}, "mixing_energy_meV_per_atom": 5.4, "interaction_parameter_eV_per_shared_site": 0.046, "formation_energy_eV_per_atom": -1.563, "density_g_per_cm3": 2.59, "volume_Å3_per_atom": 23.78, "volume_above_vegards_law_percent": -0.1, "mean_nearest_neighbour_distances_Å": {"Mg–Se": 2.55, "Mg–S": 2.46}}, "ground_state": {"method": "r²SCAN+rVV10", "program": "dft", "energy_above_hull_meV_per_atom": 50}, "notes_on_the_results": {"notes": ["The gap with spin–orbit coupling is HSE06's, less the 0.08 eV that the coupling takes from r²SCAN+rVV10's gap in this cell.", "Among measured and predicted phases the hull is of MgS (Fm-3m) and MgSe (Fm-3m), and lies 45 meV per atom below the end members in this structure, from which the mixing energy is taken.", "The structure is the supercell's average, in MgSe's symmetry, and the atoms lie up to 0.14 Å from its sites. A learned potential took the relaxation's first steps, and DFT finished it."]}, "run_times": {"this_property": ["r²SCAN+rVV10 single point, 2 runs (2 atoms): 4 s (6×6×6 k-mesh, spin-polarised) and 6 s (9×9×9 k-mesh) on 4 vCPUs (Intel Xeon).", "r²SCAN+rVV10 relaxation (2 atoms, 6×6×6 k-mesh, 4 steps): 7 s on 4 vCPUs (Intel Xeon).", "r²SCAN+rVV10 single point with band energies, 2 runs (2 atoms, 6×6×6 k-mesh): 3 s (bands at 2 k-points) and 4 s (bands at 45 k-points) on 4 vCPUs (AMD EPYC).", "The learned potential PET-MAD, first guess at the structure, which DFT may not use (2 atoms): 14 s on 4 vCPUs (AMD EPYC).", "r²SCAN+rVV10 single point, 4 runs (2 atoms): from 4 s (6×6×6 k-mesh, spin-polarised) to 10 s (360 k-points) on 4 vCPUs (AMD EPYC), summing to 28 s.", "r²SCAN+rVV10 relaxation (2 atoms, 6×6×6 k-mesh, 4 steps): 6 s on 4 vCPUs (AMD EPYC).", "r²SCAN+rVV10 relaxation (90 atoms, 2×2×2 k-mesh, 3 steps): 68 s on 16 vCPUs (AMD EPYC).", "r²SCAN+rVV10 single point with band energies, 4 runs (2 atoms): from 4 s (6×6×6 k-mesh, bands at 9 k-points) to 6 s (45 k-points, bands at 3 k-points) on 4 vCPUs (AMD EPYC), summing to 20 s.", "r²SCAN+rVV10 single point with band energies (90 atoms, 1 k-point, bands at 1 k-point): 20 s on 16 vCPUs (AMD EPYC).", "The learned potential PET-MAD, relaxations of the shaken end members, with the choice of their supercell (90 atoms): 65 s on 4 vCPUs (AMD EPYC).", "HSE06 single point with band energies, 4 runs (2 atoms, bands at 3 k-points): from 5 s (5×5×5 k-mesh) to 9 s (45 k-points) on 16 vCPUs, summing to 27 s.", "icet and the learned potential PET-MAD, search for a special quasirandom structure, and its relaxation to start DFT from (90 atoms): 56 s on 4 vCPUs (AMD EPYC).", "r²SCAN+rVV10+SOC single point with band energies, 2 runs (2 atoms, 45 k-points, bands at 3 k-points): 6 to 9 s each on 4 vCPUs (AMD EPYC).", "r²SCAN+rVV10+SOC single point with band energies (90 atoms, 1 k-point, bands at 1 k-point): 65 s on 16 vCPUs (AMD EPYC).", "HSE06 single point with unfolded bands (90 atoms, 1 k-point, bands at 1 k-point): 19 min on 16 vCPUs (AMD EPYC).", "Together these used 6.1 vCPU-hours.", "Its runs, timed or not, include those on its pure end members."]}}